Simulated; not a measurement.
{"formula": "C12H11NO3", "space_group": "Pc", "property": "relaxed structure and formation energy", "method": {"name": "r²SCAN+rVV10", "program": "dft", "known_error": "On molecular and organic crystals with hydrogen in our tests, none with a Hubbard U, it put 14 formation energies 0.1 eV per atom below their measured enthalpies, and made volumes 5% too small, on average. Its competing phases and elements may have used any of our builds. Put on one zero, their energies agreed within 0.13 meV per atom in nine of ten, but about one magnetic run in fifty ended in another state."}, "notes": ["The hull is built from a list of measured and predicted phases of these elements, in the same method. Most of those were relaxed by a learned potential and then loosely by DFT, which in a few left the potential's cell as it was.", "The formation energy leaves out zero-point energy, which matters with so much hydrogen, and in our tests those of compounds rich in N–H bonds lay 0.06 to 0.19 eV per atom below their measured enthalpies.", "The cohesive energy is relative to free atoms, and not to free molecules.", "An organic compound can lie far above the hull and still keep, since its bonds change only over high barriers.", "The groups are judged by their atoms' distances, and leave out bonds to metals.", "A label such as C1 counts that element's sites, in the structure's order.", "The formation energy is relative to graphite, H₂ molecules, O₂ molecules and N₂ molecules.", "Our list of phases has no other structure of this formula, so none was compared.", "In a crystal of molecules, the gap in r²SCAN+rVV10 was typically 35 to 45% narrower than by G₀W₀ in our tests."], "values": {"formation_energy_eV_per_atom": -0.253, "energy_above_hull_meV_per_atom": 183, "cohesive_energy_eV_per_atom": 5.13, "band_gap_eV": 3.31, "gap_is_direct": false, "least_direct_gap_eV": 3.53, "density_g_per_cm3": 1.44, "volume_Å3_per_atom": 9.26, "magnetic_order": "none", "covalent_groups_of_non_metals_per_formula_unit": {"C7H5O2": 1, "C5H6NO": 1}, "dimensions_of_bonding": 0, "is_polar": true, "nearest_neighbours_Å": {"H–O": 1.02, "C–H": 1.08, "H–N": 1.08, "C–O": 1.26, "C–C": 1.38}, "neighbours": {"C1, C2, C5, C8, C9, C11 and C12": "1 H at 1.08 to 1.09 Å and 2 C at 1.38 to 1.40 Å (C–C–C 120°)", "C3 and C10": "1 H at 1.08 Å, 1 N at 1.33 to 1.34 Å and 1 C at 1.38 to 1.40 Å (N–C–C 119 to 120°)", "C4": "2 O at 1.26 and 1.27 Å (123° apart) and 1 C at 1.50 Å", "C6": "1 O at 1.33 Å and 2 C at 1.40 Å", "C7": "3 C (2 at 1.40 and 1 at 1.50 Å)", "H1, H3, H4, H6, H7, H8, H9, H10 and H11": "1 C at 1.08 to 1.09 Å", "H2": "1 N at 1.08 Å, facing 1 O at 1.54 Å (N–H···O 175°)", "H5": "1 O at 1.02 Å, facing 1 O at 1.53 Å (O–H···O 174°)", "O1 and O3": "1 C at 1.26 to 1.27 Å", "O2": "1 H at 1.02 Å and 1 C at 1.33 Å", "N": "1 H at 1.08 Å and 2 C at 1.33 and 1.34 Å (C–N–C 123°)"}, "lowest_mixture_of_other_formulas": [{"formula": "C", "share_of_atoms": 0.426}, {"formula": "NH3·H2O", "space_group": "Pbca", "share_of_atoms": 0.259, "formation_energy_eV_per_atom": -0.675}, {"formula": "H2O", "space_group": "R-3", "share_of_atoms": 0.222, "formation_energy_eV_per_atom": -1.067, "structure_is_from": "the Materials Project"}, {"formula": "CH4", "space_group": "I-43m", "share_of_atoms": 0.093, "formation_energy_eV_per_atom": -0.258, "structure_is_from": "the Materials Project"}], "energy_above_that_mixture_meV_per_atom": 183}, "structure": {"cell": {"a": 4.988, "b": 10.018, "c": 10.118, "beta": 98.46}, "sites": [["C", "2a", 0, -0.0036, 0], ["C", "2a", 0.0613, 0.08, 0.1102], ["C", "2a", 0.0594, 0.4008, 0.6595], ["C", "2a", 0.4799, 0.3266, 0.0522], ["C", "2a", 0.5986, 0.1255, 0.9262], ["C", "2a", 0.6285, 0.3143, 0.4751], ["C", "2a", 0.6605, 0.2104, 0.0358], ["C", "2a", 0.6699, 0.261, 0.6043], ["C", "2a", 0.7666, 0.0187, 0.9087], ["C", "2a", 0.808, 0.4125, 0.4443], ["C", "2a", 0.8914, 0.1863, 0.1284], ["C", "2a", 0.8858, 0.3045, 0.6961], ["H", "2a", 0.1329, 0.0859, 0.4841], ["H", "2a", 0.149, 0.4743, 0.0056], ["H", "2a", 0.2425, 0.0633, 0.1819], ["H", "2a", 0.2336, 0.439, 0.7245], ["H", "2a", 0.4452, 0.3099, 0.2948], ["H", "2a", 0.4166, 0.1449, 0.8562], ["H", "2a", 0.5334, 0.1843, 0.6302], ["H", "2a", 0.7175, 0.0474, 0.3238], ["H", "2a", 0.7883, 0.4597, 0.3472], ["H", "2a", 0.9234, 0.264, 0.7963], ["H", "2a", 0.9389, 0.2525, 0.2136], ["O", "2a", 0.3255, 0.3672, 0.9503], ["O", "2a", 0.424, 0.2714, 0.3856], ["O", "2a", 0.4915, 0.3801, 0.1662], ["N", "2a", 0.0136, 0.4512, 0.5358]], "relaxed_in": "r²SCAN+rVV10", "before_relaxation": {"source": "a measured one from the Crystallography Open Database", "space_group": "Pc", "cell": {"a": 5.038, "b": 10.012, "c": 10.362, "beta": 100.33}, "sites": [["C", "2a", 0, 0.0005, 0], ["C", "2a", 0.0587, 0.0777, 0.1099], ["C", "2a", 0.0702, 0.4032, 0.6655], ["C", "2a", 0.489, 0.3249, 0.0614], ["C", "2a", 0.6058, 0.132, 0.9285], ["C", "2a", 0.6443, 0.315, 0.4839], ["C", "2a", 0.6645, 0.2113, 0.0398], ["C", "2a", 0.6845, 0.2642, 0.6092], ["C", "2a", 0.7682, 0.027, 0.9073], ["C", "2a", 0.8203, 0.4096, 0.4528], ["C", "2a", 0.8976, 0.1826, 0.1321], ["C", "2a", 0.9003, 0.3092, 0.7003], ["H", "2a", 0.116, 0.071, 0.4865], ["H", "2a", 0.1339, 0.4878, 0.0229], ["H", "2a", 0.2156, 0.0583, 0.1728], ["H", "2a", 0.2196, 0.4343, 0.7274], ["H", "2a", 0.448, 0.3013, 0.3192], ["H", "2a", 0.4492, 0.1509, 0.8652], ["H", "2a", 0.5651, 0.1989, 0.6328], ["H", "2a", 0.7237, 0.0266, 0.3308], ["H", "2a", 0.7964, 0.4455, 0.3666], ["H", "2a", 0.9303, 0.2747, 0.7871], ["H", "2a", 0.9433, 0.2354, 0.2091], ["O", "2a", 0.33, 0.3692, 0.9631], ["O", "2a", 0.4353, 0.2702, 0.3931], ["O", "2a", 0.5051, 0.3742, 0.174], ["N", "2a", 0.0244, 0.4507, 0.5441]]}}, "measured": ["Measured at 100 K: a = 5.038 Å, b = 10.012 Å, c = 10.362 Å and β = 100.33° (Shattock et al., Crystal Growth & Design, 2008; COD 4503828). The relaxed volume is 2.7% smaller. In the measured cell, the relaxed fractional coordinates put every atom but H within 0.11 Å of its measured place, and every H within 0.23 Å. A measured place of H is often rough, above all where it was found with X-rays, which hardly see H and put it too near the atom that it is bonded to."], "notes_on_the_results": {"notes": ["DFT reaches this structure both by itself and after a learned potential has taken the relaxation's first steps. No distortion of lower symmetry was looked for, except any that an order of spins or orbitals brings, so the crystal may be unstable against one.", "The strongest bonds, judged by their lengths, form separate C₇H₅O₂ and C₅H₆ON groups, and the shortest contact between those is H–O at 1.53 Å. Between atoms other than H it is O–O at 2.54 Å.", "No moments survive from a start with parallel spins.", "The band gap is indirect, from the zone-boundary point k = (0.5, 0, 0) to Γ. The least direct gap lies at Γ. Here k is in the reciprocal axes of the conventional cell."]}, "run_times": {"relaxation_and_ground_state": ["The learned potential PET-MAD, first guess at the structure, which DFT may not use (54 atoms): 44 s on 4 vCPUs (AMD EPYC).", "r²SCAN+rVV10 single point, 2 runs (54 atoms, 20 k-points, spin-polarised): 21 to 34 s each on 16 vCPUs (Intel Xeon).", "r²SCAN+rVV10 relaxation, 4 runs (54 atoms): from 24 s (12 k-points, 8 steps) to 45 s (20 k-points, 14 steps) on 16 vCPUs (Intel Xeon), summing to 2.5 min.", "r²SCAN+rVV10 single point with band energies, 2 runs (54 atoms, 20 k-points): 20 s (bands at 16 k-points) and 41 s (bands at 59 k-points) on 16 vCPUs (Intel Xeon).", "Together these used 75 vCPU-minutes."]}}